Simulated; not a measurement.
{"formula": "K3RuO3", "space_group": "Cmcm", "property": "magnetic ground state among collinear orders", "method": {"name": "r²SCAN", "program": "dft", "known_error": "On insulators without a U in our tests, it told rightly whether a magnet has a net moment or is an antiferromagnet in 124 of 135, missed measured ordered moments by 0.4 μB on average, and gave an order to 9 of 22 that really have none. Its competing phases and elements may have used any of our builds. Put on one zero, their energies agreed within 0.13 meV per atom in nine of ten, but about one magnetic run in fifty ended in another state."}, "notes": ["The moments are spins alone, and a site's is that within a sphere whose radius is about 0.4 of its atom's shortest bond. That holds only a third to three quarters of a 4d or 5d ion's spin.", "A label such as O2 counts that element's sites, in the structure's order."], "caution": "Some of these results are doubtful; see the notes after them.", "structure": {"cell": {"a": 9.104, "b": 11.011, "c": 5.514}, "sites": [["K", "4c", 0, 0.1076, 0.25], ["K", "8g", 0.2064, 0.385, 0.25], ["Ru", "4c", 0, 0.6975, 0.25], ["O", "4c", 0, 0.8675, 0.25], ["O", "8g", 0.1827, 0.6329, 0.25]], "relaxed_in": "r²SCAN", "starting_structure": "a calculated one from the Alexandria database"}, "values": {"magnetic_order": "antiferromagnetic", "kind_of_order_is_decided_in_this_method": true, "net_moment_μB_per_formula_unit": 0.0, "site_moments_μB": {"Ru": [0.49, -0.49], "O2": [0.12, -0.12]}, "list_of_orders": [{"order": "the ground state's order (spins opposed in all of the Ru–Ru pairs at 5.15 Å, all at 5.45 Å and none at 7.14 Å)", "energy_meV_per_magnetic_atom": -1.7}, {"order": "spins opposed in half of the Ru–Ru pairs at 5.15 Å, half at 5.45 Å and none at 7.14 Å", "energy_meV_per_magnetic_atom": -1.3}, {"order": "spins opposed in half of the Ru–Ru pairs at 5.15 Å, half at 5.45 Å and half at 7.14 Å", "energy_meV_per_magnetic_atom": -1.3}, {"order": "spins opposed in half of the Ru–Ru pairs at 5.15 Å, half at 5.45 Å and all at 7.14 Å", "energy_meV_per_magnetic_atom": -1.2}, {"order": "parallel spins", "energy_meV_per_magnetic_atom": 0}]}, "ground_state": {"method": "r²SCAN", "program": "dft", "energy_above_hull_meV_per_atom": 6}, "notes_on_the_results": {"notes": ["By their coarse meshes of k-points, the list's energies can be several meV off.", "Spins are opposed in all of the Ru–Ru pairs at 5.15 Å and in all at 5.45 Å. The spins form alternating (110) layers, 2.8 to 4.2 Å apart.", "This is the lowest state found from ten collinear starts. The list's distances and energies, per Ru, are from rougher runs with fewer k-points, on the structure relaxed from parallel spins. With the full k-points, and relaxed only where that promised a gain, this state lies 1.7 meV per Ru below parallel spins. Relaxing this order promised next to no gain, so its structure is the one to which the parallel start relaxed. The list leaves out further states, from −1.2 up.", "Without a U, the gap in r²SCAN of a compound with moments on an open d shell can be several times too narrow.", "The ground state leaves out spin–orbit coupling, which is strong on Ru, and can change or remove the moments, and with them the order and any gap."]}}